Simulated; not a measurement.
{"formula": "Rh2VO6", "space_group": "P321", "property": "magnetic ground state among collinear orders", "method": {"name": "r²SCAN", "program": "dft", "known_error": "On oxides and halides that come out as metals without a U in our tests, it told rightly whether a magnet has a net moment or is an antiferromagnet in 25 of 44, and gave moments to 32 of 38 that have no magnetic order. Its competing phases and elements may have used any of our builds. Put on one zero, their energies agreed within 0.13 meV per atom in nine of ten, but about one magnetic run in fifty ended in another state."}, "notes": ["The moments are spins alone, and a site's is that within a sphere whose radius is about 0.4 of its atom's shortest bond.", "A label such as Rh1 counts that element's sites, in the structure's order.", "In our tests r²SCAN made most magnetic metals' net moments too large, a few by over half. A weak moment can be several times too large, and even a large one may not be real.", "Without a U, r²SCAN can turn an insulating oxide or halide with moments into a metal."], "caution": "Some of these results are doubtful; see the notes after them.", "structure": {"cell": {"a": 8.446, "c": 4.373}, "sites": [["Rh", "3e", 0.3469, 0, 0], ["Rh", "3f", 0.678, 0, 0.5], ["V", "1a", 0, 0, 0], ["V", "2d", "1/3", "2/3", 0.5031], ["O", "6g", 0.1009, 0.2134, 0.2348], ["O", "6g", 0.1212, 0.5731, 0.2505], ["O", "6g", 0.2183, 0.4553, 0.7309]], "relaxed_in": "r²SCAN", "starting_structure": "a calculated one from the Alexandria database"}, "values": {"magnetic_order": "ferrimagnetic", "kind_of_order_is_decided_in_this_method": true, "net_moment_μB_per_formula_unit": 1.0, "magnetisation_T": 0.13, "site_moments_μB": {"Rh1": 0.25, "Rh2": 0.24, "V1": -0.15, "V2": -0.14, "O1": 0.1, "O2": 0.12, "O3": 0.07}, "spin_polarisation_at_fermi_level_percent": -97, "whole_band_gap_of_the_insulating_spin_eV": 1.01, "list_of_orders": [{"order": "parallel spins on Rh1 and Rh2 with V1 and V2 opposed", "energy_meV_per_magnetic_atom": 0}, {"order": "no moments", "energy_meV_per_magnetic_atom": 15.2}]}, "ground_state": {"method": "r²SCAN", "program": "dft", "energy_above_hull_meV_per_atom": 44}, "notes_on_the_results": {"notes": ["By their coarse meshes of k-points, the list's energies can be several meV off.", "The polarisation is averaged over about 0.1 eV, and is negative since it favours the minority spin.", "Spins are opposed in all of the Rh2–V2 pairs at 2.86 Å and in all of the Rh1–V1 pairs at 2.93 Å.", "This is the lowest state found from 12 collinear starts. The list's distances and energies, per Rh or V atom, are from rougher runs with fewer k-points, on the structure relaxed from parallel spins. With the two compared states relaxed and with the full k-points, the best other state whose large spins aren't parallel lies 14.3 meV per Rh or V atom higher.", "The ground state's Fermi level lies about 0.3 eV below a gap of about 0.5 eV, with 3 holes between them for every 27 atoms. It is a half-metal, with its gap in the majority spin."]}}